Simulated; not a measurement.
{"formula": "La2PtTe", "space_group": "R3m", "property": "plasma frequency and Fermi velocity", "method": {"name": "r²SCAN+rVV10", "program": "The DFT code and BoltzTraP2 26.3.1", "known_error": "In our tests on 28 metals, its plasma frequencies missed the measured ones by 13% in the median and were mostly too high, most of all in the magnets Fe and FeSn, at 1.7 and 2.6 times the measured."}, "notes": ["BoltzTraP2 interpolated the bands from 1248 irreducible k-points. The sums over the Fermi surface are at 300 K, without spin–orbit coupling. The plasma frequency is Drude's, unscreened. All electrons are taken to have one mean free path λ, which isn't calculated. Correlations that make electrons heavier are left out."], "caution": "The crystal's structure or ground state is in some doubt; see the notes after the results.", "values": {"plasma_frequency_eV": 1.53, "rms_fermi_velocity_1e5_m_per_s": 3.3, "resistivity_times_mean_free_path_1e-16_ohm_m2": 73.1, "lowest_plasma_frequency_eV": 0.94, "highest_plasma_frequency_eV": 1.75, "resistivity_times_mean_free_path_along_best_axis_1e-16_ohm_m2": 56.9, "resistivity_times_mean_free_path_along_worst_axis_1e-16_ohm_m2": 171}, "structure": {"cell": {"a": 4.296, "c": 23.384}, "sites": [["La", "3a", 0, 0, 0], ["La", "3a", 0, 0, 0.193], ["Pt", "3a", 0, 0, 0.5961], ["Te", "3a", 0, 0, 0.7641]], "relaxed_in": "r²SCAN+rVV10", "starting_structure": "a calculated one from the Alexandria database"}, "ground_state": {"method": "r²SCAN+rVV10", "program": "dft", "energy_above_hull_meV_per_atom": 75, "magnetic_order": "none"}, "notes_on_the_results": {"notes": ["The plasma frequency is 1.75 eV in the ab plane and 0.94 along c, with a root mean square of 1.53. On their own k-mesh, these sums have 0.26 states per eV and atom at the Fermi level.", "The resistivity times λ is 56.9 × 10⁻¹⁶ Ω m² in the ab plane and 171 along c, with a harmonic mean of 73.1.", "The remaining notes are on the crystal's structure and ground state.", "Another structure of this formula, one from Alexandria in space group R-3m, lies 42 meV per atom below the crystal."]}, "run_times": {"this_property": ["r²SCAN+rVV10 single point with band energies, 2 runs (4 atoms, 392 k-points): 19 s (bands at 80 k-points) and 31 s (bands at 208 k-points) on 4 vCPUs (Intel Xeon).", "r²SCAN+rVV10 single point with band energies, 5 runs (4 atoms, 392 k-points): from 9 s (bands at 320 k-points) to 17 s (bands at 1,248 k-points) on 16 vCPUs (Intel Xeon), summing to 66 s.", "BoltzTraP2, band interpolation and Boltzmann transport, 4 runs (4 atoms, 2 bands): from 2 s (80 irreducible k-points) to 7 s (1,248 irreducible k-points) on 4 vCPUs (AMD EPYC), summing to 13 s.", "Together these used 22 vCPU-minutes."]}}